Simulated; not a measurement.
{"formula": "K6WP4", "space_group": "P6_3mc", "property": "effective masses", "method": {"name": "r²SCAN+rVV10 without spin–orbit coupling or phonons, as the bare bands' conductivity masses, averaged over each edge's carriers at 300 K", "program": "The DFT code and BoltzTraP2 26.3.1", "known_error": "We have no test on bands as narrow as its holes', whose masses depend strongly on the functional, and whose real carriers often hop as small polarons, while in our tests the electrons' masses of 12 semiconductors were 8% off HSE06's."}, "notes": ["A carrier's mass is the harmonic mean over directions.", "The distance to the next band is the least at one k-point, among the states within 0.1 eV of the edge.", "A density-of-states mass gives the effective density of states at 300 K, and can lie under the conductivity mass where a band isn't parabolic.", "The remaining notes are on the crystal's structure and ground state.", "The gap in r²SCAN+rVV10 is typically 20 to 30% too narrow, by our tests."], "values": {"electron_mass_mₑ": 2.6, "electron_masses_by_direction_mₑ": {"in the ab plane": 2.4, "along c": 3.0}, "electron_density_of_states_mass_mₑ": 3.7, "effective_density_of_conduction_states_at_300_K_per_cm3": 1.8e+20, "conduction_bottom_at": "K", "distance_to_the_next_conduction_band_eV": 0.21, "hole_mass_mₑ": 3.9, "hole_masses_by_direction_mₑ": {"in the ab plane": 3.0, "along c": 8.6}, "hole_density_of_states_mass_mₑ": 3.1, "effective_density_of_valence_states_at_300_K_per_cm3": 1.3e+20, "valence_top_at": "Γ", "distance_to_the_next_valence_band_eV": 0.0}, "structure": {"cell": {"a": 9.984, "c": 7.904}, "sites": [["K", "6c", 0.1459, 0.8541, 0], ["K", "6c", 0.468, 0.532, 0.3154], ["W", "2b", "1/3", "2/3", 0.7069], ["P", "2b", "1/3", "2/3", 0.9982], ["P", "6c", 0.2058, 0.7942, 0.6139]], "relaxed_in": "r²SCAN+rVV10", "starting_structure": "a calculated one from the Alexandria database"}, "ground_state": {"method": "r²SCAN+rVV10", "program": "dft", "energy_above_hull_meV_per_atom": 0, "magnetic_order": "none"}, "run_times": {"this_property": ["r²SCAN+rVV10 single point with band energies, 5 runs (22 atoms, 3×3×3 k-mesh): from 26 s (bands at 115 k-points) to 2.0 min (bands at 320 k-points) on 16 vCPUs, summing to 4.6 min.", "BoltzTraP2, band interpolation and Boltzmann transport (22 atoms, 8 bands, 148 irreducible k-points): 4 s on 4 vCPUs (AMD EPYC).", "Together these used 73 vCPU-minutes."]}}